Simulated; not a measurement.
{"formula": "Co(N2H5)2(SO4)2", "space_group": "P-1", "property": "electronic permittivity and Born charges", "method": {"name": "HSE06 perturbation theory, with the ions held, on the structure from r²SCAN+U+rVV10 (U = 2.3 eV on Co), in its magnetic order", "program": "dft", "known_error": "In our tests of HSE06 on 15 magnetic insulators, beside four in which it gave no value or didn't finish, the electronic permittivity was typically 6% from the measured one, and no crystal's mean error was much over 10%, except in two compounds of Eu, whose values were 20 and 51% too high, but no tested crystal was molecular or hydrogen-bonded or was made of layers or chains."}, "notes": ["The indices and the reflectance, at normal incidence, hold well below the gap and above the vibrations, and the polarisability is by Clausius and Mossotti's relation. A single permittivity is a mean over directions, and the single index and the reflectance follow from the mean electronic permittivity. The principal indices are listed lowest first, and the birefringence is their spread.", "Tensors have x along a and y in the plane of a and b, and a Born tensor is that of the atom at its site's listed position, with a row for each direction of the field. An element's sites are numbered in the structure's order.", "The structure's stability wasn't tested in HSE06.", "The remaining notes are on the crystal's structure and ground state.", "In our tests on oxides, the gap in r²SCAN with a U missed measured ones by 0.5 eV on average, and was about as often too wide as too narrow.", "r²SCAN+U+rVV10 can choose the wrong magnetic order, or give one to a crystal that really has none."], "values": {"electronic_permittivity": 2.58, "refractive_index": 1.6, "principal_refractive_indices": [1.591, 1.602, 1.622], "birefringence": 0.031, "reflectance_below_the_gap": 0.054, "electronic_polarisability_Å3_per_formula_unit": 17.2, "electronic_permittivity_tensor": [[2.63, -0.01, 0], [-0.01, 2.55, -0.02], [0, -0.02, 2.55]], "born_charges_e": [{"site": "Co", "mean": 2.18, "tensor": [[2.62, -0.13, 0.02], [0.03, 1.98, 0.02], [0.07, 0.38, 1.95]]}, {"site": "N1", "mean": -0.47, "tensor": [[-0.33, -0.24, 0.04], [-0.25, -0.45, 0.12], [0.04, 0.05, -0.63]]}, {"site": "N2", "mean": -0.44, "tensor": [[-0.24, -0.16, -0.03], [-0.29, -0.51, 0.07], [0.08, 0.13, -0.56]]}, {"site": "H1", "mean": 0.36, "tensor": [[0.27, 0.01, 0.03], [-0.01, 0.29, -0.05], [0.04, 0.06, 0.54]]}, {"site": "H2", "mean": 0.47, "tensor": [[0.51, 0.24, 0.02], [0.31, 0.61, -0.05], [-0.01, -0.05, 0.3]]}, {"site": "H3", "mean": 0.47, "tensor": [[0.42, -0.02, -0.1], [-0.02, 0.57, 0.11], [-0.04, 0.07, 0.42]]}, {"site": "H4", "mean": 0.56, "tensor": [[0.22, 0.07, -0.06], [0.05, 0.3, -0.17], [-0.14, -0.29, 1.16]]}, {"site": "H5", "mean": 0.58, "tensor": [[0.63, 0.38, 0.03], [0.41, 0.83, 0.03], [-0.03, 0, 0.28]]}, {"site": "S", "mean": 3.59, "tensor": [[3.82, 0.13, 0.06], [-0.12, 3.41, 0.2], [-0.12, 0.02, 3.56]]}, {"site": "O1", "mean": -1.58, "tensor": [[-2.23, 0.06, 0.74], [0.06, -1.13, -0.1], [0.72, -0.08, -1.37]]}, {"site": "O2", "mean": -1.59, "tensor": [[-1.12, -0.07, 0.1], [0.03, -1.86, -0.45], [0.16, -0.46, -1.8]]}, {"site": "O3", "mean": -1.5, "tensor": [[-1.1, -0.18, -0.05], [-0.05, -1.97, 0.45], [-0.03, 0.52, -1.44]]}, {"site": "O4", "mean": -1.55, "tensor": [[-2.16, -0.17, -0.79], [-0.14, -1.09, -0.16], [-0.7, -0.16, -1.41]]}]}, "structure": {"cell": {"a": 5.322, "b": 5.729, "c": 7.25, "alpha": 92.91, "beta": 105.5, "gamma": 98.5}, "sites": [["Co", "1a", 0, 0, 0], ["N", "2i", 0.063, 0.8269, 0.2558], ["N", "2i", 0.2599, 0.6747, 0.2834], ["H", "2i", 0.1209, 0.941, 0.378], ["H", "2i", 0.108, 0.2774, 0.7376], ["H", "2i", 0.2126, 0.5471, 0.1701], ["H", "2i", 0.2778, 0.5972, 0.412], ["H", "2i", 0.4373, 0.7809, 0.2882], ["S", "2i", 0.3609, 0.7481, 0.7809], ["O", "2i", 0.1611, 0.7288, 0.8924], ["O", "2i", 0.3045, 0.529, 0.6491], ["O", "2i", 0.34, 0.9552, 0.668], ["O", "2i", 0.3708, 0.2333, 0.0844]], "relaxed_in": "r²SCAN+U+rVV10 (U = 2.3 eV on Co)", "starting_structure": "a calculated one from the Materials Cloud three-dimensional crystals database, as copied in the data set Massive Atomic Diversity"}, "ground_state": {"method": "r²SCAN+U+rVV10", "program": "dft", "energy_above_hull_meV_per_atom": 87, "magnetic_order": "antiferromagnetic"}, "run_times": {"this_property": ["HSE06 single point (50 atoms, 8 k-points, spin-polarised): 37 s on 16 vCPUs (AMD EPYC).", "HSE06 DFPT permittivity and Born charges with their ground state (50 atoms, 8 k-points, further k-points of its own for the field's response, spin-polarised): 6.3 min on 32 vCPUs (Intel Xeon).", "Together these used 3.5 vCPU-hours."]}}